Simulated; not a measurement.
{"material": "Yb on O-terminated diamond(001)", "family": "contacts to diamond", "design": {"semiconductor": "diamond", "face": "(001)", "contact": "Yb", "termination": "O"}, "name": "Yb on O-terminated diamond(001)", "semiconductor": "diamond", "semiconductor_face": "(001)", "contact": "Yb", "contact_structure": "fcc", "contact_space_group": "Fm-3m", "spin": "none, so any magnetic order is left out", "terminating_element": "O", "segregated_element": null, "method": "Periodic cells of alternating semiconductor and contact, each with two interfaces and its own orientation of the contact, which takes the strain. The learned potential PET-MAD chose each cell's endings and arrangement. Our DFT code then relaxed all but the semiconductor's middle in r²SCAN (PAW, 480 eV). A barrier joins r²SCAN's Fermi level to the bulk's HSE06 band edges through the electrostatic potential in that middle, with spin–orbit coupling in the valence edge. It and the interface energy are means of the cell's two interfaces. The interface energy is against the bulk semiconductor and the strained contact, whose strain energy is r²SCAN's, at the chemical potentials given, which are in the middle of any range that is left free, and against the pure element for any added atoms. What any stress in that crystal adds to their difference is taken out. The comparison with measurements doesn't test that strain energy. The interface energy with no reservoir has each cell at the potentials that favour it least, of those that the two crystals allow. A relaxation has settled once its forces are under 0.12 eV/Å and the next step promises under 0.03 eV, or once they are under 0.35 eV/Å and two steps have gained under 0.03 eV.", "check_against_measurements": {"summary": "This method failed its comparison with measurements on such contacts. Against published hole barriers of 38 contacts on bare or terminated diamond, it was 0.62 eV off (root mean square), and 0.31 eV too high on average. The difference between two contacts or terminations was 0.66 eV off, which ties with the 0.67 eV of predicting none. Compounds and interface energies are unchecked. That comparison came before terminated faces were made to keep their order, and a rerun of most of those cases was no better. The calculated gap is 5.30 eV, against a measured 5.47 (as quoted by Baumann and Nemanich, Journal of Applied Physics 83, 2072, 1998). So these values are this method's, and aren't known to be a real contact's.", "properties": {}}, "notes": ["with one cell, the barrier is that of the arrangement found, and another search could give a different one", "the interface energy includes the added atoms' binding, against their own gas or crystal, so it can be negative", "every interface is clean and at 0 K; the search lets the outer 3 to 4 Å of each crystal mix, which for a reactive metal can take up most or all of the contact, as that may be only 11 Å thick", "the search is short and can miss the lowest arrangement, and the barriers have no image lowering or band bending", "the k-mesh is shifted to leave out the zone's centre, so states at a band's very edge aren't sampled; a negative barrier means that the Fermi level lies in the band, and its size is rough", "VASP supplied the band edges' small steps from the k-mesh to the true extrema, and the spin–orbit shift", "each face has one terminating atom for each of its outer atoms, and the search favoured arrangements that keep that layer on it under the contact"], "electron_barrier_eV": 4.62, "hole_barrier_eV": 0.67, "hse06_band_gap_eV": 5.3, "interface_energy_J_per_m2": -6.46, "interface_energy_with_no_reservoir_J_per_m2": -6.46, "values_are": "means over the cells", "cells_without_a_result": 0, "barrier_standard_error_eV": 0.52, "barrier_standard_error_is": "from the 0.52 eV by which such a contact's cells usually scatter", "chemical_potentials_against_the_elements_eV": {"C": 0.0, "Yb": 0.0}, "cells": [{"contact_face": "(100)", "contact_strains_percent": [-3.2, -3.2], "area_angstrom2": 25.4, "formula": "C88O8Yb10", "electron_barrier_eV": 4.62, "hole_barrier_eV": 0.67, "interface_energy_J_per_m2": -6.46, "k_mesh": [6, 6, 1], "largest_force_eV_per_angstrom": 0.153, "relaxation_settled": true, "thickest_mixed_layer_angstrom": 0.0, "contact_atoms": 10, "contact_atoms_over_3.6_angstrom_from_the_semiconductors": 6, "structure_from_the_learned_potential": {"lattice_angstrom": [[5.035, 0.0, 0.0], [0.0, 5.035, 0.0], [-2.509, -1.282, 36.458]], "species": ["Yb", "Yb", "Yb", "Yb", "O", "O", "O", "O", "C", "C", "C", "C", "C", "C", "C", "C", "C", "C", "C", "C", "C", "C", "C", "C", "C", "C", "C", "C", "C", "C", "C", "C", "C", "C", "C", "C", "C", "C", "C", "C", "C", "C", "C", "C", "C", "C", "C", "C", "C", "C", "C", "C", "C", "C", "C", "C", "C", "C", "C", "C", "C", "C", "C", "C", "C", "C", "C", "C", "C", "C", "C", "C", "C", "C", "C", "C", "C", "C", "C", "C", "C", "C", "C", "C", "C", "C", "C", "C", "C", "C", "C", "C", "C", "C", "C", "C", "O", "O", "O", "O", "Yb", "Yb", "Yb", "Yb", "Yb", "Yb"], "cartesian_positions_angstrom": [[2.518, 2.528, -14.656], [0.001, 5.046, -14.658], [5.035, 2.518, -11.518], [2.521, 0.001, -11.378], [3.796, 3.765, -10.128], [1.241, 3.766, -10.13], [3.794, 1.266, -10.127], [1.242, 1.265, -10.131], [4.204, 1.258, -8.848], [4.203, 3.775, -8.849], [0.84, 3.775, -8.85], [0.838, 1.256, -8.851], [3.864, 2.517, -8.009], [1.178, -0.002, -8.012], [3.863, 5.034, -8.011], [1.177, 2.515, -8.011], [2.519, 2.516, -7.198], [2.52, 5.034, -7.196], [5.039, -0.001, -7.044], [5.039, 2.517, -7.042], [2.521, 1.258, -6.273], [2.52, 3.775, -6.274], [0.003, 1.258, -6.181], [0.002, 3.776, -6.182], [3.767, 1.258, -5.339], [3.766, 3.776, -5.34], [1.274, 3.776, -5.34], [1.274, 1.258, -5.339], [3.765, -0.001, -4.45], [3.765, 2.518, -4.45], [1.271, 5.034, -4.45], [1.271, 2.517, -4.45], [2.518, 2.518, -3.561], [2.518, 0.0, -3.561], [0.0, 2.518, -3.561], [0.0, 0.0, -3.561], [2.518, 3.777, -2.67], [2.518, 1.259, -2.67], [0.0, 3.777, -2.67], [0.0, 1.259, -2.67], [3.777, 1.259, -1.78], [3.777, 3.777, -1.78], [1.259, 1.259, -1.78], [1.259, 3.777, -1.78], [3.777, 2.518, -0.89], [3.777, 5.036, -0.89], [1.259, 2.518, -0.89], [1.259, 5.036, -0.89], [0.0, 0.0, 0.0], [0.0, 2.518, 0.0], [2.518, 0.0, 0.0], [2.518, 2.518, 0.0], [0.0, 1.259, 0.89], [0.0, 3.777, 0.89], [2.518, 1.259, 0.89], [2.518, 3.777, 0.89], [1.259, 3.777, 1.78], [1.259, 1.259, 1.78], [3.777, 3.777, 1.78], [3.777, 1.259, 1.78], [1.259, 0.0, 2.67], [1.259, 2.518, 2.67], [3.777, 0.0, 2.67], [3.777, 2.518, 2.67], [2.518, 2.518, 3.561], [2.518, 0.0, 3.561], [5.036, 2.518, 3.561], [5.036, 0.0, 3.561], [2.516, 3.776, 4.444], [2.517, 1.259, 4.445], [0.0, 1.258, 4.452], [-0.003, 3.777, 4.454], [3.765, 1.261, 5.337], [3.761, 3.779, 5.339], [1.27, 1.261, 5.338], [1.269, 3.778, 5.338], [1.27, 2.518, 6.229], [3.762, 2.518, 6.228], [3.761, 5.038, 6.226], [1.27, 5.038, 6.227], [5.033, 5.04, 7.067], [5.033, 2.52, 7.07], [2.516, 2.519, 7.161], [2.515, 5.039, 7.16], [5.031, 3.78, 7.927], [5.033, 1.262, 7.931], [2.514, 1.26, 8.087], [2.513, 3.779, 8.084], [1.17, 3.779, 8.897], [3.858, 1.263, 8.9], [3.857, 3.78, 8.897], [1.171, 1.262, 8.901], [4.195, 0.003, 9.734], [0.833, 0.002, 9.734], [0.831, 2.521, 9.736], [4.196, 2.521, 9.734], [3.784, 5.028, 11.013], [3.788, 2.526, 11.013], [1.239, 5.026, 11.014], [1.239, 2.529, 11.013], [2.513, 1.262, 12.266], [5.028, 3.779, 12.407], [2.524, 3.779, 15.547], [0.007, 1.261, 15.55], [0.017, 3.77, 18.667], [2.534, 1.252, 18.676]]}, "structure_relaxed_in_r2scan": {"lattice_angstrom": [[5.035, 0.0, 0.0], [0.0, 5.035, 0.0], [-2.509, -1.246, 35.894]], "species": ["Yb", "Yb", "Yb", "Yb", "O", "O", "O", "O", "C", "C", "C", "C", "C", "C", "C", "C", "C", "C", "C", "C", "C", "C", "C", "C", "C", "C", "C", "C", "C", "C", "C", "C", "C", "C", "C", "C", "C", "C", "C", "C", "C", "C", "C", "C", "C", "C", "C", "C", "C", "C", "C", "C", "C", "C", "C", "C", "C", "C", "C", "C", "C", "C", "C", "C", "C", "C", "C", "C", "C", "C", "C", "C", "C", "C", "C", "C", "C", "C", "C", "C", "C", "C", "C", "C", "C", "C", "C", "C", "C", "C", "C", "C", "C", "C", "C", "C", "O", "O", "O", "O", "Yb", "Yb", "Yb", "Yb", "Yb", "Yb"], "cartesian_positions_angstrom": [[2.516, 2.518, -14.551], [-0.002, 5.036, -14.537], [5.038, 2.518, -11.409], [2.52, 0.0, -11.252], [3.805, 3.77, -10.151], [1.235, 3.77, -10.15], [3.805, 1.265, -10.151], [1.235, 1.264, -10.151], [4.213, 1.257, -8.846], [4.214, 3.779, -8.846], [0.827, 3.778, -8.845], [0.826, 1.257, -8.846], [3.855, 2.519, -8.019], [1.183, 0.0, -8.021], [3.855, 5.036, -8.023], [1.183, 2.517, -8.019], [2.518, 2.517, -7.209], [2.52, 5.035, -7.208], [5.036, -0.0, -7.041], [5.037, 2.518, -7.04], [2.52, 1.259, -6.282], [2.519, 3.776, -6.282], [0.002, 1.259, -6.182], [0.001, 3.777, -6.182], [3.765, 1.258, -5.341], [3.764, 3.777, -5.342], [1.273, 3.777, -5.343], [1.274, 1.258, -5.342], [3.764, -0.0, -4.451], [3.764, 2.518, -4.452], [1.271, 5.035, -4.452], [1.271, 2.518, -4.453], [2.518, 2.518, -3.561], [2.518, 0.0, -3.561], [0.0, 2.518, -3.561], [0.0, 0.0, -3.561], [2.518, 3.777, -2.67], [2.518, 1.259, -2.67], [0.0, 3.777, -2.67], [0.0, 1.259, -2.67], [3.777, 1.259, -1.78], [3.777, 3.777, -1.78], [1.259, 1.259, -1.78], [1.259, 3.777, -1.78], [3.777, 2.518, -0.89], [3.777, 5.036, -0.89], [1.259, 2.518, -0.89], [1.259, 5.036, -0.89], [0.0, 0.0, 0.0], [0.0, 2.518, 0.0], [2.518, 0.0, 0.0], [2.518, 2.518, 0.0], [0.0, 1.259, 0.89], [0.0, 3.777, 0.89], [2.518, 1.259, 0.89], [2.518, 3.777, 0.89], [1.259, 3.777, 1.78], [1.259, 1.259, 1.78], [3.777, 3.777, 1.78], [3.777, 1.259, 1.78], [1.259, 0.0, 2.67], [1.259, 2.518, 2.67], [3.777, 0.0, 2.67], [3.777, 2.518, 2.67], [2.518, 2.518, 3.561], [2.518, 0.0, 3.561], [5.036, 2.518, 3.561], [5.036, 0.0, 3.561], [2.516, 3.777, 4.449], [2.517, 1.259, 4.447], [-0.001, 1.26, 4.457], [-0.002, 3.776, 4.458], [3.762, 1.258, 5.342], [3.762, 3.777, 5.345], [1.272, 1.259, 5.342], [1.27, 3.777, 5.344], [1.271, 2.517, 6.233], [3.761, 2.517, 6.233], [3.761, 5.036, 6.233], [1.27, 5.036, 6.233], [5.033, 5.037, 7.074], [5.034, 2.518, 7.074], [2.516, 2.518, 7.174], [2.515, 5.036, 7.174], [5.033, 3.778, 7.93], [5.033, 1.26, 7.932], [2.515, 1.259, 8.1], [2.516, 3.777, 8.101], [1.179, 3.776, 8.909], [3.852, 1.259, 8.912], [3.852, 3.777, 8.909], [1.178, 1.259, 8.913], [4.209, 0.002, 9.737], [0.822, 0.001, 9.738], [0.822, 2.516, 9.739], [4.208, 2.516, 9.738], [3.8, 5.031, 11.043], [3.799, 2.526, 11.043], [1.23, 5.031, 11.044], [1.231, 2.526, 11.044], [2.516, 1.26, 12.147], [5.033, 3.777, 12.302], [2.523, 3.784, 15.522], [0.006, 1.265, 15.506], [0.011, 3.78, 18.353], [2.529, 1.263, 18.372]]}}], "notes_on_the_results": {"notes": ["Yb's 4f shell is in the valence; the metal's lattice, and so the strain energy that the interface energy rests on, depends on how that shell is treated", "a thin film of so reactive a metal may not keep the strain whose energy is taken out of the interface energy, and that strain energy is worth about 0.01 J/m², or under 1% of the interface energy", "the learned potential has this contact's own cell up to 9% from r²SCAN's, so its choice of cells is less sure"]}, "run_times": ["structure search with the learned potential PET-MAD, 2 runs (106 to 146 atoms): 891 to 1,643 s each on 16 vCPUs (AMD EPYC).", "r²SCAN relaxation in our DFT code (106 atoms): 2,123 s on 16 vCPUs (AMD EPYC).", "r²SCAN single point in our DFT code (106 atoms): 861 s on 16 vCPUs (Intel Xeon).", "r²SCAN relaxation of the bulk contact, strained and unstrained, in our DFT code (1 atoms): 23 s on 4 vCPUs (AMD EPYC)."]}